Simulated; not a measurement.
{"formula": "Sc3SBr7", "space_group": "P3m1", "property": "spin–orbit splittings at the band edges", "method": {"name": "r²SCAN with spin–orbit coupling", "program": "dft", "known_error": "In our tests on 11 semiconductors with no atom heavier than tellurium, r²SCAN's split-off energies were typically 5% under the measured ones (in Carrier and Wei, arXiv:cond-mat/0403409), while its gaps are usually too narrow, and its spin splittings have had only one test against measurement (Sakano et al., arXiv:1205.3005)."}, "notes": ["The bands, and so the gap, were made self-consistent with spin–orbit coupling, with no atom moved.", "Coordinates of k are in the reciprocal axes of the conventional cell.", "The remaining notes are on the crystal's structure and ground state.", "The gap of a halide in r²SCAN+rVV10 is typically 25 to 35% too narrow, by our tests."], "values": {"r²SCAN_gap_without_the_coupling_eV": 2.81, "r²SCAN_gap_with_the_coupling_eV": 2.68, "valence_top_at": "near k = (0.04, 0, 0)", "conduction_bottom_at": "A", "valence_spin_splitting_meV": 9, "valence_spin_splitting_coefficient_α_eV_Å": 0.14, "conduction_spin_splitting_meV": 0, "conduction_spin_splitting_coefficient_α_eV_Å": "under 0.05"}, "structure": {"cell": {"a": 7.602, "c": 6.181}, "sites": [["Sc", "3d", 0.1591, 0.8409, 0], ["S", "1a", 0, 0, 0.2143], ["Br", "1b", "1/3", "2/3", 0.7441], ["Br", "3d", 0.4973, 0.5027, 0.2332], ["Br", "3d", 0.8356, 0.1644, 0.7447]], "relaxed_in": "r²SCAN+rVV10", "starting_structure": "a calculated one, made by putting other elements into a structure from the Materials Project or the Crystallography Open Database and relaxing it with the learned potential PET-OMat"}, "ground_state": {"method": "r²SCAN+rVV10", "program": "dft", "energy_above_hull_meV_per_atom": 23, "magnetic_order": "none"}, "notes_on_the_results": {"notes": ["Without the coupling, neither edge is a threefold level that lies clear of the other bands, so no split-off energy is given.", "Spins at the valence edge: the band's two branches lie 8.9 meV apart. The edge lies 0.040 Å⁻¹ from Γ, where time reversal makes them meet, and 3.3 meV higher than the band there. Near Γ they part by 2αk, with a linear coefficient α of 0.14 eV Å across [0 0 1] and next to nothing along it. The spins circle round the point at right angles to k, in Rashba's pattern. Their component along any one axis makes up at most 50% of their squared length, with each direction of k weighted by its splitting squared. Rashba's pattern makes up 100% of the spins' squared length, with the same weights.", "Spins at the conduction edge: the band's two branches lie within 1 meV of each other. Near A they have no splitting that is linear in k, or one with a coefficient under 0.05 eV Å."]}, "run_times": {"this_property": ["r²SCAN single point, 2 runs (11 atoms): 11 s (36 k-points) and 19 s (150 k-points) on 4 vCPUs (Intel Xeon).", "r²SCAN single point with band energies, 4 runs (11 atoms, 36 k-points): from 16 s (bands at 15 k-points) to 27 s (bands at 40 k-points) on 4 vCPUs (Intel Xeon), summing to 83 s.", "r²SCAN+SOC single point with band energies (11 atoms, 36 k-points, with a search for the band edges over many further k-points): 34 s on 16 vCPUs (Intel Xeon).", "Together these used 17 vCPU-minutes."]}}